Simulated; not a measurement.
{"formula": "Sn", "space_group": "I4_1/amd", "property": "dilute substitutional solute", "of": {"solute": "Si"}, "method": {"name": "r²SCAN supercell, relaxed in a fixed cell and corrected for its strain", "program": "dft", "known_error": "In pure non-magnetic metals, plain r²SCAN missed 22 measured heats of solution by 0.13 eV on average and up to 0.5, 32 changes of volume by 0.6 Å³ and up to 3.8, with transition metals' the worst, and 18 bindings with a vacancy by 0.07 eV and up to 0.2, and all three heats at saturation were 0.3 to 0.7 eV too high."}, "notes": ["One atom of Si took the place of one of Sn in a supercell of 48 atoms that repeats every 11.8 Å, and the atoms were relaxed in the fixed cell.", "No site between the atoms was calculated. Each relaxation kept its starting symmetry, so a lower form with less would have been missed. Zero-point motion and the entropy of vibrations are left out.", "The values leave out spin–orbit coupling.", "The remaining notes are on the crystal's structure and ground state.", "A real form can lie above another if it is made at high pressure or temperature. DFT can also misrank two forms, as r²SCAN puts rutile above anatase, and hcp Co above bcc.", "r²SCAN puts grey tin, the reference for Sn, about 0.1 eV per atom too far below white tin, the metal (against the real difference in Mehl et al., arXiv:2010.07168). So a metal's formation energy can be about 0.1 eV too high for each Sn atom, as our fit to measured intermetallics also finds, with a wide scatter. That changes its energy above the hull only where elemental Sn is a competing phase."], "caution": "The crystal's structure or ground state is in some doubt; see the notes after the results.", "values": {"replaces": "Sn", "heat_of_solution_from_its_element_eV": 0.92, "the_same_with_the_replaced_atom_put_in_its_reference_form_eV": 0.8, "heat_of_solution_at_saturation_eV": null, "change_of_volume_Å3_per_solute_atom": -11.1, "strongest_binding_with_a_neighbouring_vacancy_eV": 0.06}, "structure": {"origin_choice": 2, "cell": {"a": 5.881, "c": 3.19}, "sites": [["Sn", "4a", 0, 0.75, 0.125]], "relaxed_in": "r²SCAN", "starting_structure": "a measured one from the Crystallography Open Database"}, "ground_state": {"method": "r²SCAN", "program": "dft", "energy_above_hull_meV_per_atom": 126, "magnetic_order": "none"}, "notes_on_the_results": {"notes": ["Its heat of solution is 0.80 eV, counted from Si (space group Fd-3m). None of the compounds of Si that were calculated would form first, so the heat at saturation is the same. The higher that is, the less dissolves. The heats in these notes put the replaced atom in its element's reference form, which by this method lies 126 meV per atom below the host. That lowers them by as much, or by more where a compound sets one. The heat at saturation isn't settled for this form of the host, and is only for information.", "Relaxing moves the nearest atoms: 6 Sn by 0.19 Å inwards on average. By the cell's stress and the host's bulk modulus, each atom of Si would shrink the crystal by 11.1 Å³, or 40% of a mean atom's volume. For the fixed cell's strain, 0.01 eV has been taken off its energy there. No moment was put on the solute.", "Its binding energy with a vacancy of Sn at 3.19 Å is 0.06 eV, so they attract. There the Si moves 0.16 Å away from the empty site. With other neighbours it is −0.03 eV for Sn at 3.05 Å. Each is counted from the solute and the vacancy in cells of their own, with every cell corrected for its strain.", "The remaining notes are on the crystal's structure and ground state.", "Another structure of this formula, a measured one (COD 9008568) in space group Fd-3m, lies 126 meV per atom below the crystal."]}, "run_times": {"this_property": ["Choice of a supercell: 3 s on 16 vCPUs (Intel Xeon).", "r²SCAN single point, 3 runs (2 atoms, 3,000 k-points): 8 s each on 4 vCPUs (AMD EPYC), summing to 24 s.", "r²SCAN single point, 4 runs (5×5×5 k-mesh): from 89 s to 2.6 min (both of those: 47 atoms) on 16 vCPUs (AMD EPYC), summing to 7.6 min.", "r²SCAN relaxation in a fixed cell, 8 runs (16 k-points): from 27 s (48 atoms, 4 steps) to 85 s (47 atoms, 7 steps) on 16 vCPUs (AMD EPYC), summing to 6.3 min.", "Together these used 3.7 vCPU-hours.", "Its runs, timed or not, include those on the perfect crystal, but not any shared ones behind its elements' energies and its competing phases."]}}